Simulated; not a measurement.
{"formula": "Rh3PdAl4", "space_group": "P4/mmm", "property": "optical response and colour of a metal", "method": {"name": "r²SCAN", "program": "dft", "known_error": "In our tests on 21 metals, its reflectance near 633 nm missed the measured one by 4 percentage points in the median, but by 19 to 28 in copper, TiN and AuAl₂, and in an earlier test by 38 in VN."}, "notes": ["The spectrum is that of independent particles, without local fields or spin–orbit coupling. The free electrons' damping isn't calculated, but taken as 0.1 eV. The transitions between bands are smeared by 0.1 eV, and their lifetimes, which would smooth peaks and dips, are left out.", "A reflectance is a flat surface's at normal incidence, and the colour is that of its mirror reflection in daylight. They and ε are means over polarisations. The film is free-standing and has that mean ε, and the sunlight is AM1.5G. The sphere is far smaller than the wavelength, and a value for a range is a mean over photon energy.", "The lowest plasmon is taken as the first energy at which ε₁ rises through zero with an ε₂ under 2, or under 5 if that zero is sharp. The strongest peak of energy loss can lie far higher. Over 8 eV ε₁ often grazes zero, so the plasmon can be many eV wide, and another zero could have counted. Its energy hasn't been tested against measurement."], "structure": {"cell": {"a": 2.947, "c": 12.417}, "sites": [["Rh", "1a", 0, 0, 0], ["Rh", "2g", 0, 0, 0.2445], ["Pd", "1b", 0, 0, 0.5], ["Al", "2h", 0.5, 0.5, 0.1224], ["Al", "2h", 0.5, 0.5, 0.3679]], "relaxed_in": "r²SCAN", "starting_structure": "a calculated one from the Alexandria database"}, "values": {"unscreened_plasma_energy_of_free_electrons_eV": 4.77, "least_unscreened_plasma_energy_over_polarisations_eV": 4.4, "polarisation_of_plasmon_and_onset": "along c", "lowest_plasmon_eV": 19.82, "interband_onset_eV": null, "reflectance_percent": {"450 nm": 39, "550 nm": 48, "633 nm": 54, "650 nm": 55}, "permittivity_at_633_nm": {"ε1": -4.0, "ε2": 11}, "interband_ε2": {"0.5 eV": 47, "0.75 eV": 50, "1 eV": 34, "1.25 eV": 19, "1.5 eV": 15, "2 eV": 11, "3 eV": 8.4, "5 eV": 5.2}, "plasmonic_quality_−ε1/ε2_at_633_nm": 0.36, "colour_CIELAB": {"L*": 75, "a*": 2, "b*": 10, "C*": 10}, "sunlight_absorbed_by_an_opaque_piece_percent": 41, "daylight_through_a_10_nm_film_percent": 40, "width_of_hyperbolic_range_eV": 0.0, "absorption_of_a_small_sphere_in_water_um2_per_um3": {"400 to 700 nm": 24, "700 to 1350 nm": 6.5}, "mean_interband_ε2_from_800_to_2500_nm": 31}, "ground_state": {"method": "r²SCAN", "program": "dft", "energy_above_hull_meV_per_atom": 24, "magnetic_order": "none"}, "notes_on_the_results": {"notes": ["The free electrons' plasma energy is 4.77 eV (4.4 across c and 5.4 along c). The plasmon is given for light polarised along c, where the crystal conducts best. That polarisation's ε₁ first rises through zero at 2.91 eV, but with an ε₂ of 6.2 that is too damped to count as a plasmon. The lowest zero that is sharp, or has little loss, is the plasmon at 19.82 eV.", "Up to 8 eV, the mean ε₂ of the transitions between bands has a local peak of 8.0 at 6.5 eV. For light polarised along c, the ε₂ of the transitions between bands is already over 1 at 0.3 eV, the lowest energy that is looked at, so no onset is given. A clear window, in which it stays under 1 just above the plasmon, is looked for only where the plasmon lies under 5 eV.", "At 633 nm, by axis, ε is −0.94 + 12i across c and −10 + 9.4i along c. Depending on the polarisation, it reflects 47% across c and 69% along c, a contrast of 22 points.", "Between 0.5 and 5 eV, a small sphere of it in water absorbs with its most prominent peak at 4.76 eV, where its cross-section for each volume is 59 μm² per μm³ and ε is 0.25 + 6.1i for the polarisation that absorbs most. The sphere's plasmon needs ε₁ near −3.5 and a small ε₂.", "From 2.12 eV to 2.91 eV, ε₁ is negative for one polarisation and positive for another, and that is the widest of several such stretches. But to count as hyperbolic it has to be larger in size than ε₂ in both, and no such range is 0.05 eV wide. Within that stretch it comes nearest at 2.77 eV, where ε is 2.2 + 9.6i across c and −1.5 + 6.1i along c."]}, "run_times": {"this_property": ["r²SCAN single point with independent-particle optics (8 atoms, 576 k-points, 288-point k-mesh for the optics, 97 bands, k·p interpolation between the k-points): 84 s on 4 vCPUs (AMD EPYC)."]}}